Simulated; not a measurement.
{"title": "A matched pair for the selective deposition of Ru: RuCp₂, with SiMe₂(NMe₂)₂ as the inhibitor, on TiN(100) and on SiO₂", "precursor": "RuCp₂ [bis(cyclopentadienyl)ruthenium]", "inhibitor": "SiMe₂(NMe₂)₂ [bis(dimethylamino)dimethylsilane]", "co-reactant": "H₂ [hydrogen]", "series": ["Selective deposition: each precursor, after SiMe₂(NMe₂)₂ [bis(dimethylamino)dimethylsilane], on two surfaces. The first is bare TiN(100), and the second is amorphous SiO₂ with 4.1 OH per nm²", "Selective deposition: RuCp₂ [bis(cyclopentadienyl)ruthenium], after each inhibitor, on two surfaces. The first is bare TiN(100), and the second is amorphous SiO₂ with 4.1 OH per nm²"], "method": "Plane-wave PAW DFT, on periodic slabs. Learned potentials quenched any glass and proposed the poses and paths, and r²SCAN+rVV10 refined the lowest, so it gives the structures, bond lengths and charges. The other functionals' energies are single points on those structures, with hybrids only where the slab has a gap. A lower pose or path may exist, and only a few sorts of first reaction were searched. On a layer those were up to three sorts at what is left of the surface, and one attack on the inhibitor.", "known_errors": "Such calculations failed our test of whether they predict a measured selectivity. A kinetic rule, which we fixed beforehand, turned their energies into a call of growth on one surface, on the other, or with no selectivity. It was right for 22 of 50 published cases (44%), where always saying “no selectivity” is right for 25. Of the 25 selective cases it got 6 and had 3 backwards, and it called 9 of the other 25 selective. Where all the functionals agreed it was right for 19 of 38. On 24 further cases it got 11, as does that same guess. This tests the slabs, the energies and that rule together, and says nothing of any one energy's accuracy. The simpler comparisons of rates that are given here weren't tested themselves, and neither they nor the methods' agreement should be read as a forecast of whether or where a film grows. Each surface is one small, ideal patch, which is taken to stay as it is. A rate is that of the most reactive site that was found, however scarce, so a face with few such sites can seem as reactive as one with many. Steps, grain boundaries, dirt, later reactions, the precursor's decomposition in the gas and the growth of nuclei are left out, so a ratio of first steps' rates isn't a film's selectivity. This method's transition states missed our check against measurements: r²SCAN+rVV10 put 18 of 19, mostly of small molecules on silicon and metals, lower against the gas than experiments do, and was off by 0.38 eV on average (76% of their mean size, or 3.7 decades in a rate at 250 °C), and rev-vdW-DF2 by 0.30 eV (59%). A second check judged r²SCAN+rVV10's mean errors by pass marks that we fixed beforehand. Its measurements are mostly of small molecules, and its desorptions mostly of weakly bound ones, near 200 K. The 55 free-energy barriers to desorption from metals were 22% off, mostly too high, which passes, but is no better than guessing one value for all (rev-vdW-DF2 was 30% off, mostly too low, and misses). Without Au and Ag r²SCAN+rVV10's error is 32%, which would miss. The 31 on bare oxides and graphite were 18% off, which passes (rev-vdW-DF2 was 29% off, and misses). The 20 prefactors of desorption were 1.5 decades off, mostly too high, which only just passes, but is no better than guessing one value for all. The 16 free-energy barriers to a first reaction on metals were 26% off, mostly too low, which misses (rev-vdW-DF2 was 26% off, mostly too low, and misses). The 14 free-energy barriers to a layer's decomposition on metals were 51% off, mostly too high, which misses, and is no better than guessing one value for all (rev-vdW-DF2 was 50% off, and misses). The worst was four times too high, in a perfect layer that left its fragments no free site, and 3 more layers gave no value. The 10 chances that a precursor reacts at a collision were 4.2 decades off, too high in 8, which misses, and is no better than guessing one value for all (rev-vdW-DF2 was 4.0 decades off, too high in 8, and misses). About half of those references are our estimates from the dose that saturates a face, whereas the calculation is for its best site. The 12 chances that H₂ or CH₄ reacts at a collision with a metal were 1.6 decades off, too high in 12, which passes (rev-vdW-DF2 was 1.0 decades off, too high in 10, and passes). The 43 full layers' densities were 27% off, which misses. On metals the outcome was right for 42 of 43 molecules that react on heating, and 18 of 27 that leave whole, which misses. Another 5 of its slowest cases hadn't ended. No rate was checked for a precursor of Mo, Ru or Hf, on a native oxide, or for any precursor on a layer. The SiO₂ slab isn't in its lowest form. The values here count from the slab as it was prepared, unless they say otherwise.", "definitions": "Energies are electronic ones, in eV, with no zero-point term. A binding energy, a top and a reaction energy count from the surface and the molecule apart, and are negative where they lie lower. A reaction's top is its highest saddle, or what stands in for one, and its products may lie higher still. Its barrier is that top above the whole molecule's bound state, as it's given. No barrier was searched between that state and the gas or a path's start, so the desorption barrier is taken as the binding's size. A reaction's values are those of the site where its path was followed, and its product may lie lower at another. A table of the fastest reaction's rates takes each method's own fastest at each temperature. But on a layer each reaction's way in from the gas was followed too, and gives the top where it's the harder step. A layer's loss counts from the intact layer, with any co-reactant apart. It's that of one of the better-held molecules, so a weaker one may go sooner, and the last ones later. A method that has no value for it is given r²SCAN+rVV10's in the fates. Those and the uptakes are a freshly dosed layer's, before any co-reactant. A star marks what is bound to the surface, and ·H a molecule or ligand that has taken up a hydrogen.", "rates": {"about": "Rates are by transition-state theory, from each named method's energies on r²SCAN+rVV10's structures, with a value for each temperature. The spread is the range of the methods' logarithms. rev-vdW-DF2 and optB88-vdW are close kin, so their agreement shows little. Gases are ideal, with their translation, rigid rotation, symmetry number and spin. Calculated vibrations are r²SCAN+rVV10's harmonic ones, of the whole molecule and of the surface's light atoms that it engages. A small imaginary one counts as real, and any under 50 cm⁻¹ is raised to that. Estimated vibrations come from a rule of ours, which turns a gas's rigid motions into soft vibrations and is fitted to calculated ones, so their prefactors are only typical ones. On 919 calculated states, most of them outside that fit, it misses the free energy's thermal part by 12% on average (about 13-fold in a rate at 280 °C), and by far more with bulky ligands, so it's shifted to match a like calculated state where there is one. For a bulky precursor that is bonded or reacting on an insulator's layer, that shift instead comes from fits of ours to how tightly its structure is held, made on about 4,000 calculated states. With each face left out in turn, they miss those states' thermal part by 5% on average (about threefold in a rate at 250 °C). They're less sure in the most crowded states, and at a top that is no saddle. On a conductor's layer the same fits are used, and are less sure, since they were made on insulators. They're corrected there by half of their mean miss on the clean face, for that precursor or else for others. Every site is taken to cover 0.2 nm², to match the calculated one, to ignore its neighbours and to trap each molecule that strikes it while it's empty. Desorption follows from that by detailed balance. “At once” marks a constant over kT/h, about 10¹³ s⁻¹, where this theory fails and no spread is given. A reaction's rate is how fast an unreacted site is converted for good, if that were its only reaction. A product can fall back until its by-product leaves, or until a further step uses it up, which is assumed to take a second. Only the time that a site spends unreacted is counted, so a rate can exceed that step's. A layer's group that leaves as a molecule counts as lost only once it's in the gas. An H atom that splits off an arriving molecule on a metal is assumed not to return. The rate includes the wait for a molecule, so it can't exceed the collisions, and methods that all reach that limit may still differ on the barrier. Tunnelling, other conformers and a weakly bound molecule's free gliding are left out, so the spread isn't the whole error. These are single steps on an ideal face, and not rates of growth.", "celsius": [150, 250, 350], "pressures_Pa": {"precursor": 10, "inhibitor": 100, "co-reactant": 100}}, "surfaces": {"TiN(100)": {"is": "bare TiN(100)", "work_function_eV": {"r²SCAN+rVV10": 2.79}}, "SiO₂": {"is": "amorphous SiO₂ with 4.1 OH per nm²", "note": "This is one patch of 1.5 nm² of one glass, whose sites differ from each other and from other patches'. It has strained small rings, and hollows about 5 Å deep.", "slab's_band_edges_from_the_vacuum_eV": {"r²SCAN+rVV10": {"highest_filled": -8.15, "lowest_empty": -1.93}, "HSE06-D3(BJ)": {"highest_filled": -9.09, "lowest_empty": -1.75}}}}, "inhibitor_on_the_clean_surfaces": {"TiN(100)": {"whole_molecule": {"shortest_distances_Å": {"its N to the face's Ti": 2.5}, "its_most_stretched_bond": "Si–N, by 4%", "bader_charge_of_the_bound_molecule_e": -0.07, "binding_energy_eV": {"r²SCAN+rVV10": -1.43, "rev-vdW-DF2": -1.17, "optB88-vdW": -1.4, "spread": "0.26 eV (18%)"}, "vibrations": "calculated", "desorption": {"log10_prefactor_per_second_at_250_C": 20.5, "log10_rate_constant_per_second": {"r²SCAN+rVV10": [4.8, 7.8, 9.8], "rev-vdW-DF2": [7.9, 10.3, 11.9], "optB88-vdW": [5.2, 8.2, 10.1], "spread": [3.1, 2.5, 2.1]}}}, "fastest_reaction_by_r²SCAN+rVV10_at_250_C": {"equation": "SiMe₂(NMe₂)₂ → SiMe₂(NMe₂)* + NMe₂*", "doubts": ["Some of these results are doubtful; see the notes after them."], "sort": "scission of its Si–NMe₂ bond", "lengths_at_its_top_Å": {"Si–N, parting": 2.28}, "bader_charge_of_the_gas's_atoms_at_its_end_e": 0.17, "barrier_eV": {"r²SCAN+rVV10": 0.98, "rev-vdW-DF2": 0.99, "optB88-vdW": 1.02, "spread": "0.04 eV (4%)"}, "top_eV": {"r²SCAN+rVV10": -0.45, "rev-vdW-DF2": -0.18, "optB88-vdW": -0.37, "spread": "0.27 eV (60%)"}, "reaction_energy_eV": {"r²SCAN+rVV10": -1.52, "rev-vdW-DF2": -1.19, "optB88-vdW": -1.42, "spread": "0.33 eV (22%)"}, "vibrations": "calculated", "log10_prefactor_per_second_at_250_C": 11.1, "notes_on_the_results": {"doubts": ["Its reaction energy is that of a lower form of the product, to which no way was calculated."]}}, "log10_rate_of_the_fastest_reaction_per_site_per_second": {"r²SCAN+rVV10": [-0.4, -0.8, -2.6], "rev-vdW-DF2": [-2.9, -3.6, -5.2], "optB88-vdW": [-1.0, -1.6, -3.3], "spread": [2.5, 2.8, 2.6]}, "other_reactions": [{"equation": "SiMe₂(NMe₂)₂ → C₆H₁₇N₂Si* + H*, by C–H scission, with the H going to the face's N", "r²SCAN+rVV10": {"reaction_energy_eV": -0.26}, "notes_on_the_results": {"doubts": ["At 250 °C its product mostly falls back."]}}, {"equation": "SiMe₂(NMe₂)₂ → C₆H₁₇N₂Si* + H*, by C–H scission, on the face's metal atoms", "r²SCAN+rVV10": {"reaction_energy_eV": -1.25}}]}, "SiO₂": {"cell": "1.45 nm², 101 atoms before the gas, 1×1 k-points and 540 eV", "whole_molecule": {"shortest_distances_Å": {"its N to the face's H": 1.6}, "bader_charge_of_the_bound_molecule_e": 0.17, "binding_energy_eV": {"r²SCAN+rVV10": -1.3, "rev-vdW-DF2": -1.23, "optB88-vdW": -1.45, "HSE06-D3(BJ)": -1.28, "ωB97M-V": -1.21, "spread": "0.24 eV (18%)"}, "vibrations": "calculated", "desorption": {"log10_prefactor_per_second_at_250_C": 20.2, "log10_rate_constant_per_second": {"r²SCAN+rVV10": [5.7, 8.5, 10.3], "rev-vdW-DF2": [6.5, 9.1, 10.9], "optB88-vdW": [3.9, 7.0, 9.1], "HSE06-D3(BJ)": [5.9, 8.6, 10.4], "ωB97M-V": [6.7, 9.3, 11.0], "spread": [2.8, 2.3, 1.9]}}}, "fastest_reaction_by_r²SCAN+rVV10_at_250_C": {"equation": "O–H* + SiMe₂(NMe₂)₂ → O–SiMe₂(NMe₂)* + HNMe₂", "sort": "exchange of its NMe₂ with the face's O–H", "lengths_at_its_top_Å": {"O–H, parting": 1.95, "H–N, forming": 1.02, "Si–O, forming": 2.2}, "barrier_eV": {"r²SCAN+rVV10": 0.5, "rev-vdW-DF2": 0.55, "optB88-vdW": 0.45, "HSE06-D3(BJ)": 0.6, "ωB97M-V": 0.35, "spread": "0.25 eV (50%)"}, "top_eV": {"r²SCAN+rVV10": -0.8, "rev-vdW-DF2": -0.68, "optB88-vdW": -0.99, "HSE06-D3(BJ)": -0.69, "ωB97M-V": -0.86, "spread": "0.31 eV (39%)"}, "desorption_barrier_of_the_by_product_eV": {"r²SCAN+rVV10": 0.41, "rev-vdW-DF2": 0.37, "optB88-vdW": 0.54, "HSE06-D3(BJ)": 0.41, "ωB97M-V": 0.45, "spread": "0.17 eV (41%)"}, "vibrations": "calculated", "log10_prefactor_per_second_at_250_C": 11.3}, "log10_rate_of_the_fastest_reaction_per_site_per_second": {"r²SCAN+rVV10": [3.6, 2.3, 1.4], "rev-vdW-DF2": [2.3, 1.2, 0.4], "optB88-vdW": [4.6, 4.1, 2.9], "HSE06-D3(BJ)": [2.3, 1.2, 0.4], "ωB97M-V": [4.4, 2.9, 1.8], "spread": [2.3, 2.9, 2.5]}}}, "inhibitor_layers": {"TiN(100)": {"form": "a layer of SiC₄H₁₂N and C₂H₆N from SiMe₂(NMe₂)₂, held by Si–N and N–Ti bonds (SiMe₂(NMe₂)₂ → SiC₄H₁₂N* + C₂H₆N*)", "molecules_in_the_cell": 2, "molecules_per_nm2": 1.1, "height_Å": 4.0, "bonds_to_the_face_of_its_largest_fragment": {"Si–N": {"for_each_molecule": 1.0, "mean_Å": 1.73}, "N–Ti": {"for_each_molecule": 1.0, "mean_Å": 2.36}}, "share_of_the_face_hidden_from_above": 0.72, "widest_opening_from_above_Å": 2.9, "widest_opening_with_one_missing_Å": 9.0, "energy_of_adding_the_first_eV": {"r²SCAN+rVV10": -1.53, "rev-vdW-DF2": -1.19, "optB88-vdW": -1.41, "spread": "0.34 eV (22%)"}, "loss_by_heat": {"equation": "C₄H₁₂NSi* → CH₃* + C₃H₉NSi*", "doubts": ["Only the scission of one of each molecule's Si–C bonds was searched. Its other bonds may part far sooner.", "Some of these results are doubtful; see the notes after them."], "top_eV": {"r²SCAN+rVV10": 1.71, "rev-vdW-DF2": 1.73, "optB88-vdW": 1.75, "spread": "0.04 eV (2%)"}, "reaction_energy_eV": {"r²SCAN+rVV10": 1.44, "rev-vdW-DF2": 1.49, "optB88-vdW": 1.44, "spread": "0.05 eV (3%)"}, "vibrations": "calculated and estimated", "log10_rate_of_crossing_its_top_per_molecule_per_second": {"r²SCAN+rVV10": [-7.1, -3.3, -0.7], "rev-vdW-DF2": [-7.4, -3.5, -0.9], "optB88-vdW": [-7.6, -3.6, -1.0], "spread": [0.5, 0.3, 0.3]}, "notes_on_the_results": {"doubts": ["By r²SCAN+rVV10 at 250 °C its product mostly falls back, so its rate of crossing is an upper limit on its decomposing by this path.", "In C₄H₁₂NSi* → CH₃* + C₃H₉NSi* nothing was followed to the gas. Its products lie where the path ended, which may be far above their lowest places. So the molecule may decompose nearly as fast as it crosses that top."]}}, "loss_by_H₂": {"equation": "C₄H₁₂NSi* + H₂ → C₄H₁₃NSi + H*", "top_eV": {"r²SCAN+rVV10": 2.3, "rev-vdW-DF2": 2.22, "optB88-vdW": 2.23, "spread": "0.08 eV (3%)"}, "reaction_energy_with_the_by_product_in_the_gas_eV": {"r²SCAN+rVV10": 2.09, "rev-vdW-DF2": 1.86, "optB88-vdW": 2.05, "spread": "0.23 eV (11%)"}, "vibrations": "calculated", "log10_rate_per_molecule_per_second": {"r²SCAN+rVV10": [-24.6, -19.1, -15.4], "rev-vdW-DF2": [-23.7, -18.4, -14.8], "optB88-vdW": [-23.7, -18.4, -14.8], "spread": [0.9, 0.7, 0.6]}, "notes_on_the_results": {"doubts": ["Bonds other than its own changed too, and the energies include that."]}}}, "SiO₂": {"form": "a layer of SiC₄H₁₂N from SiMe₂(NMe₂)₂, held by Si–O bonds, in place of some of the face's H (SiMe₂(NMe₂)₂ + H* → SiC₄H₁₂N* + C₂H₇N)", "molecules_in_the_cell": 3, "molecules_per_nm2": 2.1, "height_Å": 3.8, "bonds_to_the_face": {"Si–O": {"for_each_molecule": 1.0, "mean_Å": 1.68}}, "share_of_the_face_hidden_from_above": 0.74, "widest_opening_from_above_Å": 4.0, "widest_opening_with_one_missing_Å": 6.1, "face's_protons_left_in_the_cell": {"O–H": 3}, "energy_of_adding_the_first_eV": {"r²SCAN+rVV10": -1.47, "rev-vdW-DF2": -1.4, "optB88-vdW": -1.56, "HSE06-D3(BJ)": -1.49, "ωB97M-V": -1.41, "spread": "0.16 eV (11%)"}, "loss_by_heat": {"equation": "C₄H₁₂NOSi* + H* → C₄H₁₃NOSi", "doubts": ["Some of these results are doubtful; see the notes after them."], "top_eV": {"r²SCAN+rVV10": 2.06, "rev-vdW-DF2": 1.89, "optB88-vdW": 1.96, "HSE06-D3(BJ)": 2.03, "ωB97M-V": 2.03, "spread": "0.17 eV (8%)"}, "reaction_energy_with_the_by_product_in_the_gas_eV": {"r²SCAN+rVV10": 2.52, "rev-vdW-DF2": 2.26, "optB88-vdW": 2.59, "HSE06-D3(BJ)": 2.54, "ωB97M-V": 2.56, "spread": "0.33 eV (13%)"}, "vibrations": "calculated", "log10_rate_per_molecule_per_second": {"r²SCAN+rVV10": [-11.2, -6.6, -3.4], "rev-vdW-DF2": [-9.2, -4.9, -2.0], "optB88-vdW": [-10.5, -5.7, -2.6], "HSE06-D3(BJ)": [-10.9, -6.3, -3.2], "ωB97M-V": [-10.9, -6.3, -3.2], "spread": [2.0, 1.7, 1.4]}, "notes_on_the_results": {"doubts": ["Another proposed path, which might be lower, came to nothing in DFT.", "A path with a saddle 0.22 eV lower was passed over, for its poorer product or its other stages.", "The layer is crowded, in that its weakest molecule gains 0.5 eV less than a lone one in r²SCAN+rVV10. Any one molecule's loss can relieve that, so a fast loss may only thin the layer."]}}, "loss_by_H₂": {"equation": "C₄H₁₂NSi* + H₂ → C₄H₁₃NSi + H*", "doubts": ["Some of these results are doubtful; see the notes after them."], "top_eV": {"r²SCAN+rVV10": 2.58, "rev-vdW-DF2": 2.46, "optB88-vdW": 2.59, "HSE06-D3(BJ)": 2.54, "ωB97M-V": 2.76, "spread": "0.30 eV (12%)"}, "reaction_energy_with_the_by_product_in_the_gas_eV": {"r²SCAN+rVV10": 1.38, "rev-vdW-DF2": 1.21, "optB88-vdW": 1.52, "HSE06-D3(BJ)": 1.34, "ωB97M-V": 1.49, "spread": "0.31 eV (22%)"}, "vibrations": "calculated", "log10_rate_per_molecule_per_second": {"r²SCAN+rVV10": [-27.7, -21.8, -17.7], "rev-vdW-DF2": [-26.4, -20.7, -16.8], "optB88-vdW": [-27.9, -21.9, -17.8], "HSE06-D3(BJ)": [-27.3, -21.4, -17.4], "ωB97M-V": [-30.0, -23.6, -19.2], "spread": [3.6, 2.9, 2.4]}, "notes_on_the_results": {"doubts": ["The layer is crowded, in that its weakest molecule gains 0.5 eV less than a lone one in r²SCAN+rVV10. Any one molecule's loss can relieve that, so a fast loss may only thin the layer."]}}}}, "precursor_on_a_full_layer": {"TiN(100)": {"note": "These take the layer as given, though r²SCAN+rVV10 doesn't show it to stay at 350 °C.", "cell": "1.78 nm², with 214 atoms in the slab and its layer, 2×2 k-points and a cutoff of 510 eV", "not_searched": ["The clean face's reaction RuCp₂ → Ru(C₅H₅)* + C₅H₅* wasn't searched here."], "whole_molecule": {"shortest_distances_Å": {"its H to the face's Ti": 3.29}, "height_of_its_Ru_above_the_undisturbed_layer's_highest_heavy_atom_Å": 2.8, "bader_charge_of_the_bound_molecule_e": -0.01, "binding_energy_eV": {"r²SCAN+rVV10": -0.64, "rev-vdW-DF2": -0.53, "optB88-vdW": -0.73, "spread": "0.20 eV (31%)"}, "vibrations": "estimated", "desorption": {"log10_prefactor_per_second_at_250_C": 16.3, "log10_rate_constant_per_second": {"r²SCAN+rVV10": [10.0, 11.2, 12.0], "rev-vdW-DF2": [11.3, 12.3, 12.9], "optB88-vdW": [8.9, 10.3, 11.3], "spread": [2.4, 2.0, 1.6]}}}, "fastest_reaction_by_r²SCAN+rVV10_at_250_C": {"equation": "RuCp₂ → C₁₀H₉Ru* + H*, by C–H scission, on the face's metal atoms", "doubts": ["Some of these results are doubtful; see the notes after them."], "sort": "scission of one of its C–H bonds on the face's metal atoms", "lengths_at_its_top_Å": {"C–H, parting": 1.65}, "barrier_eV": {"r²SCAN+rVV10": 1.82, "rev-vdW-DF2": 1.95, "optB88-vdW": 1.9, "spread": "0.13 eV (7%)"}, "reaction_energy_eV": {"r²SCAN+rVV10": 0.15, "rev-vdW-DF2": 0.56, "optB88-vdW": 0.24, "spread": "0.41 eV (273%)"}, "vibrations": "estimated", "log10_prefactor_per_second_at_250_C": 11.6, "notes_on_the_results": {"doubts": ["By r²SCAN+rVV10 at 250 °C its H could return within a second, so its rate holds only if that H is carried off."]}}, "log10_rate_of_the_fastest_reaction_per_site_per_second": {"r²SCAN+rVV10": [-14.0, -11.5, -9.7], "rev-vdW-DF2": [-16.9, -13.8, -11.7], "optB88-vdW": [-13.8, -11.3, -9.6], "spread": [3.1, 2.5, 2.1]}, "other_reactions": [{"equation": "RuCp₂ → C₁₀H₉Ru* + H*, by C–H scission, with the H going to the face's N", "r²SCAN+rVV10": {"reaction_energy_eV": 0.56}, "notes_on_the_results": {"doubts": ["At 250 °C its product mostly falls back."]}}]}, "SiO₂": {"cell": "1.45 nm², with 152 atoms in the slab and its layer, 1×1 k-points and a cutoff of 540 eV", "whole_molecule": {"shortest_distances_Å": {"its H to the face's O": 2.49}, "height_of_its_Ru_above_the_undisturbed_layer's_highest_heavy_atom_Å": 1.1, "bader_charge_of_the_bound_molecule_e": 0.0, "binding_energy_eV": {"r²SCAN+rVV10": -0.72, "rev-vdW-DF2": -0.69, "optB88-vdW": -0.98, "HSE06-D3(BJ)": -0.77, "ωB97M-V": -0.82, "spread": "0.29 eV (40%)"}, "vibrations": "estimated", "desorption": {"log10_prefactor_per_second_at_250_C": 16.3, "log10_rate_constant_per_second": {"r²SCAN+rVV10": [9.1, 10.5, 11.4], "rev-vdW-DF2": [9.4, 10.7, 11.6], "optB88-vdW": [5.9, 7.9, 9.2], "HSE06-D3(BJ)": [8.4, 9.9, 10.9], "ωB97M-V": [7.9, 9.5, 10.6], "spread": [3.5, 2.8, 2.4]}}}, "fastest_reaction_by_r²SCAN+rVV10_at_250_C": {"equation": "O–H* + RuCp₂ → O–Ru(C₅H₅)* + CpH", "doubts": ["Some of these results are doubtful; see the notes after them."], "sort": "exchange of its C₅H₅ with the face's O–H", "lengths_at_its_top_Å": {"O–H, parting": 1.6, "H–C, forming": 1.16, "Ru–O, forming": 2.93}, "barrier_eV": {"r²SCAN+rVV10": 2.44, "rev-vdW-DF2": 2.45, "optB88-vdW": 2.32, "HSE06-D3(BJ)": 2.68, "ωB97M-V": 2.6, "spread": "0.36 eV (15%)"}, "reaction_energy_with_the_by_product_in_the_gas_eV": {"r²SCAN+rVV10": 2.28, "rev-vdW-DF2": 2.31, "optB88-vdW": 1.99, "HSE06-D3(BJ)": 2.32, "ωB97M-V": 2.23, "spread": "0.33 eV (14%)"}, "desorption_barrier_of_the_by_product_eV": {"r²SCAN+rVV10": 1.22, "rev-vdW-DF2": 1.1, "optB88-vdW": 1.24, "HSE06-D3(BJ)": 1.01, "ωB97M-V": 1.14, "spread": "0.23 eV (19%)"}, "vibrations": "estimated", "log10_prefactor_per_second_at_250_C": 11.3, "notes_on_the_results": {"doubts": ["Its saddle wasn't followed down to the reactants and the products."]}}, "log10_rate_of_the_fastest_reaction_per_site_per_second": {"r²SCAN+rVV10": [-22.5, -18.2, -15.5], "rev-vdW-DF2": [-22.9, -18.6, -15.8], "optB88-vdW": [-18.7, -14.7, -12.4], "HSE06-D3(BJ)": [-24.5, -20.0, -17.0], "ωB97M-V": [-23.1, -18.9, -16.0], "spread": [5.8, 5.3, 4.6]}}}, "precursor_on_a_layer_with_one_molecule_missing": {"TiN(100)": {"note": "These take the layer as given, though r²SCAN+rVV10 doesn't show it to stay at 350 °C.", "cell": "1.78 nm², with 187 atoms in the slab and its layer, 2×2 k-points and a cutoff of 510 eV", "not_searched": ["The clean face's reaction RuCp₂ → Ru(C₅H₅)* + C₅H₅* wasn't searched here."], "whole_molecule": {"shortest_distances_Å": {"its C to the face's Ti": 2.91}, "height_of_its_Ru_above_the_undisturbed_layer's_highest_heavy_atom_Å": 1.8, "bader_charge_of_the_bound_molecule_e": -0.04, "binding_energy_eV": {"r²SCAN+rVV10": -0.84, "rev-vdW-DF2": -0.69, "optB88-vdW": -0.88, "spread": "0.19 eV (23%)"}, "vibrations": "estimated", "desorption": {"log10_prefactor_per_second_at_250_C": 16.3, "log10_rate_constant_per_second": {"r²SCAN+rVV10": [7.6, 9.3, 10.4], "rev-vdW-DF2": [9.4, 10.7, 11.6], "optB88-vdW": [7.1, 8.9, 10.0], "spread": [2.3, 1.8, 1.6]}}}, "fastest_reaction_by_r²SCAN+rVV10_at_250_C": {"equation": "RuCp₂ → C₁₀H₉Ru* + H*, by C–H scission, with the H going to the face's N", "doubts": ["Some of these results are doubtful; see the notes after them."], "sort": "scission of one of its C–H bonds at the face's N", "lengths_at_its_top_Å": {"C–H, parting": 1.49, "H–N, forming": 1.28}, "barrier_eV": {"r²SCAN+rVV10": 0.96, "rev-vdW-DF2": 0.98, "optB88-vdW": 1.02, "spread": "0.06 eV (6%)"}, "vibrations": "estimated", "log10_prefactor_per_second_at_250_C": 12.3, "notes_on_the_results": {"doubts": ["By r²SCAN+rVV10 at 250 °C its product mostly falls back, so its rate rests on the assumed further step, and would be higher if that is quicker."]}}, "log10_rate_of_the_fastest_reaction_per_site_per_second": {"r²SCAN+rVV10": [-11.3, -11.7, -11.9], "rev-vdW-DF2": [-14.3, -14.1, -13.9], "optB88-vdW": [-12.0, -12.2, -12.3], "spread": [3.0, 2.4, 2.0]}, "other_reactions": [{"equation": "RuCp₂ → C₁₀H₉Ru* + H*, by C–H scission, with the H going to the face's N", "doubts": ["Some of these results are doubtful; see the notes after them."], "notes_on_the_results": {"doubts": ["At 250 °C its product mostly falls back.", "Its saddle wasn't followed down to the reactants and the products."]}}]}, "SiO₂": {"cell": "1.45 nm², with 135 atoms in the slab and its layer, 1×1 k-points and a cutoff of 540 eV", "whole_molecule": {"shortest_distances_Å": {"its H to the face's O": 2.36}, "height_of_its_Ru_above_the_undisturbed_layer's_highest_heavy_atom_Å": -0.3, "bader_charge_of_the_bound_molecule_e": 0.01, "binding_energy_eV": {"r²SCAN+rVV10": -0.69, "rev-vdW-DF2": -0.63, "optB88-vdW": -0.96, "HSE06-D3(BJ)": -0.8, "ωB97M-V": -0.81, "spread": "0.33 eV (48%)"}, "vibrations": "estimated", "desorption": {"log10_prefactor_per_second_at_250_C": 16.3, "log10_rate_constant_per_second": {"r²SCAN+rVV10": [9.4, 10.7, 11.6], "rev-vdW-DF2": [10.2, 11.4, 12.1], "optB88-vdW": [6.2, 8.2, 9.5], "HSE06-D3(BJ)": [8.0, 9.6, 10.7], "ωB97M-V": [7.9, 9.6, 10.6], "spread": [4.0, 3.2, 2.6]}}}, "fastest_reaction_by_r²SCAN+rVV10_at_250_C": {"equation": "O–H* + RuCp₂ → O–Ru(C₅H₅)* + CpH", "sort": "exchange of its C₅H₅ with the face's O–H", "lengths_at_its_top_Å": {"O–H, parting": 1.22, "H–C, forming": 1.37, "Ru–O, forming": 2.27}, "barrier_eV": {"r²SCAN+rVV10": 2.32, "rev-vdW-DF2": 2.34, "optB88-vdW": 2.23, "HSE06-D3(BJ)": 2.57, "ωB97M-V": 2.57, "spread": "0.34 eV (15%)"}, "reaction_energy_with_the_by_product_in_the_gas_eV": {"r²SCAN+rVV10": 2.06, "rev-vdW-DF2": 2.09, "optB88-vdW": 1.75, "HSE06-D3(BJ)": 2.03, "ωB97M-V": 2.05, "spread": "0.34 eV (17%)"}, "desorption_barrier_of_the_by_product_eV": {"r²SCAN+rVV10": 1.25, "rev-vdW-DF2": 1.19, "optB88-vdW": 1.3, "HSE06-D3(BJ)": 1.04, "ωB97M-V": 1.16, "spread": "0.26 eV (21%)"}, "vibrations": "estimated", "log10_prefactor_per_second_at_250_C": 11.8, "notes_on_the_results": {"doubts": ["The search met a form of the layer that lies 0.30 eV below the one that it was given, and its energies count from that."]}}, "log10_rate_of_the_fastest_reaction_per_site_per_second": {"r²SCAN+rVV10": [-19.7, -15.9, -13.4], "rev-vdW-DF2": [-20.5, -16.6, -14.0], "optB88-vdW": [-15.8, -12.5, -10.5], "HSE06-D3(BJ)": [-21.0, -17.1, -14.4], "ωB97M-V": [-21.0, -17.1, -14.4], "spread": [5.2, 4.6, 3.9]}, "notes_on_the_results": {"doubts": ["The search met a form of the layer that lies 0.30 eV below the one that it was given, and its energies count from that."]}}}, "comparison": {"about": "These are calculated steps on ideal slabs, and no forecast of whether or where a film grows, even where the methods agree. A rule that we built on such steps called 22 of 50 published cases of selective deposition rightly (44%), where always saying “no selectivity” gets 25. What follows comes from the same states as the rates above. The precursor's uptake is how often an empty site gains it for at least a second. Where the bound molecule stays that long, every collision is assumed to count, less any that a calculated saddle before that state turns back. Otherwise it's the collisions times the chance of its likeliest reaction that leaves its central atom there. It has a range where a product can fall back or carry that atom off, or where the whole molecule, if it ignored its neighbours, would fill most sites but leaves within a second, as the further step that uses that state up takes a second or no time. Where r²SCAN+rVV10 has a by-product leave within that second, its calculated exit is the further step, and gives no range. By our own criterion the inhibitor stays where a lone molecule takes the layer's form within 100 s at 100 Pa, and then can't return to the gas within a second. A form that loses an H to a metal, or an acidic one to a bare metallic nitride's N or a metal's adsorbed O (whose hop to the metal is assumed), stays instead unless it's over 0.2 eV uphill in free energy, with that H adsorbed or gone as H₂ at 0.1 Pa, and always where we lack the H's energy. The layer is then taken to be complete, unless heat removes one of its molecules, or takes one over the top of a scission on a metal (other than a β hydrogen's), within a second, which may only thin it, and the precursor then has no rate. Nor has it where a form that wouldn't last crosses such a top, or loses one of two fragments other than H, sooner than it returns to the gas. Otherwise, where no form stays the surface is taken to be clean, though a few molecules may still break there, and where only another form does, whose layer wasn't calculated, the precursor has no rate. A layer is full by our own cut-off on what a further molecule gains, and a missing molecule's site is as it was before the inhibitor came. Further bonds, cross-links and reactions of a molecule's leftover ligands are left out, and only a few sorts of loss were searched. A form that has given off a by-product is assumed not to return, though on a hydroxylated oxide it might, by taking a neighbouring OH's proton.", "the_inhibitor's_fate": {"TiN(100)": {"note": "These leave out a possible way of decomposing, which wasn't searched.", "r²SCAN+rVV10": ["stays", "stays", "doesn't stay"], "rev-vdW-DF2": ["reacts too slowly to stay", "doesn't stay", "doesn't stay"], "optB88-vdW": ["stays", "stays", "doesn't stay"]}, "SiO₂": {"r²SCAN+rVV10": ["stays", "stays", "stays"], "rev-vdW-DF2": ["stays", "stays", "stays"], "optB88-vdW": ["stays", "stays", "stays"], "HSE06-D3(BJ)": ["stays", "stays", "stays"], "ωB97M-V": ["stays", "stays", "stays"]}}, "log10_of_the_precursor's_uptake_on_TiN(100)_over_that_on_SiO₂": {"without the inhibitor": {"r²SCAN+rVV10": ["0.6 to 11.5", "4.5 to 9.3", "3.1 to 7.2"], "rev-vdW-DF2": ["0.2 to 9.5", "3.5 to 7.5", "2.3 to 5.7"], "optB88-vdW": ["-2.6 to 6.6", "2.0 to 5.6", "1.1 to 4.1"], "spread": [3.7]}}, "at_250_C": {"the inhibitor": "By r²SCAN+rVV10, on TiN(100) the inhibitor stays, and on SiO₂ it stays. On TiN(100) the layer may decompose far sooner than calculated, by a scission that wasn't searched. On TiN(100) each of its molecules keeps a reactive group on its Si, whose further reactions are left out. On SiO₂ one more molecule would still lower the free energy, by up to 0.5 eV, so a real layer may be denser, and may block better. On SiO₂ each of its molecules keeps a reactive group on its Si, whose further reactions are left out. By rev-vdW-DF2, on TiN(100) it doesn't stay.", "without the inhibitor": "By r²SCAN+rVV10, on TiN(100) the precursor is taken up by reacting (RuCp₂ → C₁₀H₉Ru* + H*, by C–H scission, on the face's metal atoms), at about 10^-6 s⁻¹, or at about 10^-1 s⁻¹ if the product of another path (RuCp₂ → C₁₀H₉Ru* + H*, by C–H scission, with the H going to the face's N), which can fall back, is used up at once. On TiN(100) that holds only if the H that it loses doesn't return. On SiO₂ the precursor is taken up by reacting (O–H* + RuCp₂ → O–Ru(C₅H₅)* + CpH), at under 10^-10 s⁻¹. Its calculated uptake is at least tenfold faster on TiN(100) by all 3 methods."}}, "run_times": {"about": "Measured hours of all the calculations that this pair draws on, most of which other records share. A card is a GPU.", "programs": ["dft", "dft", "PET-MAD-S 1.6.0", "dft-python", "simple-dftd3 1.7"], "r²SCAN+rVV10": {"core_hours": 1679.23, "card_hours": 0.26}, "rev-vdW-DF2": {"core_hours": 142.79}, "optB88-vdW": {"core_hours": 173.7}, "HSE06-D3(BJ)": {"core_hours": 9.95, "card_hours": 0.18}, "ωB97M-V": {"core_hours": 26.39, "card_hours": 0.42}, "searches, and other runs": {"core_hours": 749.12, "card_hours": 0.29}}}